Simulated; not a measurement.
{"formula": "ZrSi", "space_group": "Cmcm", "property": "lattice thermal conductivity", "of": {"temperature_K": 300}, "method": {"name": "the phonons' Boltzmann equation with three-phonon, four-phonon and isotope scattering but none by electrons, and wave-like tunnelling between branches, on forces from r²SCAN", "program": "The DFT code, phono3py 4.13 and FourPhonon 1.3, with our own scripts for the force constants", "known_error": "In our test on six metals, against the lattice's part in published calculations that have the electrons' scattering, three came within 15% and three were about 2 to 4 times too high, and four carbides and nitrides that we checked for their high values were 4 to 9 times too high."}, "notes": ["The conductivity is a mean over directions, for the perfect lattice as it is at 0 K, whether or not that survives to this temperature.", "The force constants were fitted to the forces in 128 randomly displaced supercells, without the long-range forces of Born charges, which need a gap.", "In r²SCAN the crystal has no gap, or one of under 0.1 eV. Heat that electrons carry, which is most of a good metal's, is left out, and so is their scattering of phonons. In our test, InAs, InSb and black phosphorus, whose calculated gaps are under 0.1 eV, came within 13% of their measured conductivities. Cu, TiC and θ-TaN came within 15% of the lattice's part in published calculations that have that scattering, but W was 4 times as high. Al was about 2 to 3.5 times as high as published even without it.", "The strongest bonds set the cubic forces' share, which says little of a loosely held atom.", "The carriers' medians are weighted by the heat that each mode carries, and that of the free path needn't be the product of the other two. These medians follow whichever modes still carry the heat, so more scattering can raise them.", "Branches are counted from the lowest at each wavevector.", "The phonons' mesh has 4,046 wavevectors, and a listed mode's share of the heat is that of all its equivalent wavevectors together. The modes nearest Γ also stand for the longer waves that the mesh misses, so their shares, and those of the lowest frequencies, depend on the mesh.", "The grains' walls are taken to scatter every phonon.", "The heat capacity and the diffusivity too are the vibrations' alone.", "The supercells' electrons are smeared by 0.2 eV, which weakens any anomaly that comes from the Fermi surface.", "Wavevectors q are in the reciprocal axes of the conventional cell."], "structure": {"cell": {"a": 3.768, "b": 9.945, "c": 3.761}, "sites": [["Zr", "4c", 0, 0.1451, 0.25], ["Si", "4c", 0, 0.4221, 0.25]], "relaxed_in": "r²SCAN", "starting_structure": "a measured one from the Crystallography Open Database"}, "values": {"conductivity_W_per_m_K": 35, "conductivity_by_axis_W_per_m_K": {"a": 33, "b": 31, "c": 39}, "isotopically_pure_conductivity_W_per_m_K": 39, "conductivity_in_100_nm_grains_W_per_m_K": 16, "lattice_thermal_diffusivity_mm2_per_s": 17, "isochoric_heat_capacity_MJ_per_m3_K": 2.06, "heat_carriers": {"median_free_path_nm": 130, "median_speed_km_per_s": 3.9, "median_lifetime_ps": 25, "percent_of_heat_capacity_that_carries_half_the_heat": 1.9}, "frequency_below_which_heat_is_carried_cm-1": {"50%": 95, "90%": 159}, "percent_of_heat_by_frequency_cm-1": {"0 to 40": 11, "40 to 60": 12, "60 to 80": 18, "80 to 100": 12, "100 to 120": 12, "120 to 140": 15, "140 to 160": 10, "160 to 180": 6, "over 180": 4}, "percent_of_heat_by_branch": {"1": 38, "2": 25, "3": 32, "4": 2, "5": 2, "6": 0, "7 to 12": 2}, "modes_that_carry_the_most_heat": [{"branch": 3, "at": "q = (0, 1/7, 1/17)", "equivalent_wavevectors": 4, "frequency_cm-1": 48, "speed_km_per_s": 6.7, "lifetime_ps": 220, "percent_of_heat": 2.5}, {"branch": 3, "at": "q = (1/17, 0, 0)", "equivalent_wavevectors": 2, "frequency_cm-1": 33, "speed_km_per_s": 6.2, "lifetime_ps": 340, "percent_of_heat": 2.1}, {"branch": 3, "at": "q = (0, 0, 1/17)", "equivalent_wavevectors": 2, "frequency_cm-1": 35, "speed_km_per_s": 6.7, "lifetime_ps": 250, "percent_of_heat": 1.9}, {"branch": 3, "at": "q = (0, 1/7, 0)", "equivalent_wavevectors": 2, "frequency_cm-1": 37, "speed_km_per_s": 7.6, "lifetime_ps": 180, "percent_of_heat": 1.5}, {"branch": 3, "at": "q = (1/17, 1/7, 0)", "equivalent_wavevectors": 4, "frequency_cm-1": 48, "speed_km_per_s": 6.8, "lifetime_ps": 100, "percent_of_heat": 1.3}, {"branch": 3, "at": "q = (1/17, 1/7, 1/17)", "equivalent_wavevectors": 8, "frequency_cm-1": 63, "speed_km_per_s": 7.0, "lifetime_ps": 48, "percent_of_heat": 1.1}, {"branch": 3, "at": "q = (0, 1/7, 2/17)", "equivalent_wavevectors": 4, "frequency_cm-1": 75, "speed_km_per_s": 6.3, "lifetime_ps": 140, "percent_of_heat": 1.1}, {"branch": 3, "at": "q = (2/17, 1/7, 0)", "equivalent_wavevectors": 4, "frequency_cm-1": 73, "speed_km_per_s": 6.1, "lifetime_ps": 100, "percent_of_heat": 0.8}], "heat_capacity_weighted_anharmonic_linewidth_percent_of_frequency": 0.31, "cubic_forces_at_classical_thermal_displacements_percent_of_harmonic": 12, "four_phonon_percent_of_heat_carrying_phonons_scattering": 2, "tunnelling_percent_of_conductivity": 0}, "measured": ["Measured on ZrSi (phase not stated): thermal conductivity 15.6 W/(m K) (293 K)."], "ground_state": {"method": "r²SCAN", "program": "dft", "energy_above_hull_meV_per_atom": 0, "magnetic_order": "none"}, "notes_on_the_results": {"notes": ["The conductivity would be 3% higher without four-phonon scattering, and 1% lower in the relaxation-time approximation.", "Our own correction for the longest sound waves, which phono3py's mesh samples poorly, gives 7% of the conductivity.", "A separate calculation of its harmonic spectrum, by frozen waves, found no imaginary mode at its own wavevectors."]}, "run_times": {"this_property": ["Drawing of randomly displaced supercells: 1 s on 4 vCPUs (Intel Xeon).", "r²SCAN single point, 118 runs: from 7 s (32 atoms, 3×3×3 k-mesh) to 52 s (32 atoms, 72 k-points) on 16 vCPUs, summing to 35 min.", "r²SCAN single point, 14 runs (16 atoms): from 25 s (60 k-points) to 46 s (4×4×4 k-mesh) on 4 vCPUs (Intel Xeon), summing to 8.4 min.", "phono3py and FourPhonon, phonon Boltzmann transport with three-phonon scattering and randomly sampled four-phonon processes, after a fit of force constants to given forces (4 atoms, 4,046 three-phonon q-points): 6.2 min on 16 vCPUs (AMD EPYC).", "Together these used 12 vCPU-hours."]}}